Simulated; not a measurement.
{"formula": "PdSe2", "space_group": "Pbca", "property": "the phonon spectrum, its stability, and the vibrational entropy and zero-point energy", "method": {"name": "harmonic phonons, starting from the crystal as relaxed in r²SCAN+rVV10", "program": "dft", "settings": {"functional": "r2SCAN"}, "run_in": "r²SCAN+rVV10", "by_quantity": ["standard entropy: r²SCAN+rVV10, harmonic, at 298 K", "heat capacity: r²SCAN+rVV10, harmonic, at constant volume, at 298 K", "highest phonon at Γ without LO–TO splitting: r²SCAN+rVV10, harmonic"], "in_general": "Force constants come from frozen waves, after relaxing the crystal again if the functional is another, and the LO–TO splitting from Born charges. Anharmonicity is left out, so a structure that heat keeps stable can have imaginary modes. Soft modes depend strongly on the cell, and therefore on the functional. Nine in ten simple crystals' entropies lie within 6% of measured ones (76 tests; CRC Handbook; Robie and Hemingway, 1995). The DFT code gives the forces and Born charges. Our own scripts find the force constants and frequencies at the calculated wavevectors. phonopy interpolates between them, and the scripts sum over its modes."}, "notes": ["Dispersion: every mode's frequency in cm⁻¹ along three lines from Γ, in the reciprocal axes of the conventional cell, up to the wave that doubles the primitive cell. A point with * is interpolated."], "values": {"has_no_imaginary_phonon_by_r²SCAN+rVV10": true, "lowest_optical_phonon_at_Γ_(negative_if_imaginary)_by_r²SCAN+rVV10_in_cm⁻¹": 23, "highest_phonon_at_Γ_without_the_LO_shift_by_r²SCAN+rVV10_in_cm⁻¹": 266, "lowest_phonon_among_the_waves_that_double_the_cell_(negative_if_imaginary)_by_r²SCAN+rVV10_in_cm⁻¹": 17, "most_imaginary_phonon_(negative_or_0_if_there_is_none)_by_r²SCAN+rVV10_in_cm⁻¹": 0, "top_of_the_phonon_spectrum_by_r²SCAN+rVV10_in_cm⁻¹": 271, "mean_phonon_frequency_by_r²SCAN+rVV10_in_cm⁻¹": 158, "ratio_of_the_lowest_phonon_gap's_upper_edge_to_its_lower_(1_if_there_is_no_gap)_by_r²SCAN+rVV10": 1, "zero-point_energy_by_r²SCAN+rVV10_in_meV_per_atom": 29.4, "vibrational_entropy_at_298_K_by_r²SCAN+rVV10_in_J/(K·mol_of_atoms)": 36.2, "harmonic_heat_capacity_at_298_K_by_r²SCAN+rVV10_in_J/(K·mol_of_atoms)": 23.5}, "structure": {"cell": {"a": 5.772, "b": 5.898, "c": 7.707}, "sites": [["Pd", "4a", 0, 0, 0], ["Se", "8c", 0.1116, 0.1186, 0.4063]], "relaxed_in": "r²SCAN+rVV10", "starting_structure": "a measured one from the Crystallography Open Database"}, "notes_on_the_results": {"notes": ["Harmonic phonons with r²SCAN+rVV10, by frozen waves at 8 distinct wavevectors, interpolated by phonopy from a superlattice that is at least 11 Å across. The softest waves were calculated again with more k-points. The electrons are smeared by 0.15 eV, which weakens any anomaly that comes from the Fermi surface.", "Stability: no mode is imaginary at the wavevectors that were calculated, and the interpolation finds none between them, though it can miss a weak instability to a uniform strain.", "At Γ the optical modes are at 23, 33, 46, 71, 72, 98, 99, 115, 119, 125, 125, 132, 133, 142, 144, 145, 149, 201, 202, 208, 209, 219, 220, 220, 222, 244, 247, 249, 251, 254, 254, 266 and 266 cm⁻¹. The whole spectrum's top is 271 cm⁻¹.", "On the zone's boundary, where a wave doubles the cell, the lowest mode at each point is 17 cm⁻¹ at q = (0, 0, 1/2), 33 cm⁻¹ at q = (1/2, 0, 0), 36 cm⁻¹ at q = (1/2, 0, 1/2), 38 cm⁻¹ at q = (0, 1/2, 0), 44 cm⁻¹ at q = (0, 1/2, 1/2), 46 cm⁻¹ at q = (1/2, 1/2, 1/2) and 46 cm⁻¹ at q = (1/2, 1/2, 0). The softest has 58% of its kinetic energy on Se and 42% on Pd, and moves the atoms mostly along b. Here q is in the reciprocal axes of the conventional cell.", "The spectrum has no gap wider than 6 cm⁻¹.", "The mean frequency is 158 cm⁻¹. By element it is 141 for Pd and 167 for Se. At 298 K the root-mean-square displacement along one axis, averaged over all directions, is 0.116 Å for Pd and 0.107 Å for Se. The displacements are rough, since they rest on long waves that slide layers, chains or molecules past one another.", "The zero-point energy is 29.4 meV per atom, and the vibrational free energy, with it, is −30 meV per atom at 298 K, −173 at 600 K and −422 at 1000 K. At 298 K the entropy is 36.2 and the heat capacity at constant volume 23.5 J/(K·mol of atoms), which is 94% of 3R. These leave out anharmonicity, thermal expansion and the electrons' part.", "Along (ζ, 0, 0), ζ = 0: 0 (×3), 23, 33, 46, 71, 72, 98, 99, 115, 119, 125, 125, 132, 133, 142, 144, 145, 149, 202, 202, 208, 209, 219, 220, 220, 222, 244, 247, 249, 251, 254, 254, 266, 266; ζ = 1/4*: 19, 40, 42, 43, 47, 54, 75, 76, 96, 101, 106, 116, 117, 118, 125, 127, 150, 153, 156, 162, 189, 189, 202, 205, 222, 223, 228, 228, 242, 244, 245, 246, 259, 260, 268, 268; ζ = 1/2: 33 (×2), 39 (×2), 78 (×2), 83 (×2), 92 (×2), 103 (×2), 119 (×2), 123 (×2), 170 (×2), 172 (×2), 175 (×2), 185 (×2), 231 (×2), 234 (×2), 237 (×2), 238 (×2), 267 (×2), 267 (×2).", "Along (0, ζ, 0), ζ = 0: as above; ζ = 1/4*: 13, 40, 45, 52, 64, 65, 68, 73, 91, 98, 106, 106, 117, 120, 130, 131, 149, 156, 158, 159, 188, 190, 200, 200, 220, 220, 230, 233, 240, 242, 250, 251, 259, 259, 266, 266; ζ = 1/2: 38 (×2), 48 (×2), 77 (×2), 83 (×2), 93 (×2), 104 (×2), 121 (×2), 123 (×2), 171 (×2), 171 (×2), 176 (×2), 179 (×2), 225 (×2), 228 (×2), 246 (×2), 247 (×2), 265 (×2), 266 (×2).", "Along (0, 0, ζ), ζ = 0: as above; ζ = 1/4*: 10, 13, 21, 23, 31, 46, 72, 73, 98, 99, 116, 119, 124, 124, 132, 133, 143, 144, 145, 148, 202, 202, 208, 209, 219, 220, 220, 222, 244, 247, 250, 251, 254, 254, 266, 266; ζ = 1/2: 17 (×2), 24 (×2), 39 (×2), 73 (×2), 98 (×2), 117 (×2), 123 (×2), 133 (×2), 145 (×2), 146 (×2), 202 (×2), 208 (×2), 220 (×2), 221 (×2), 245 (×2), 250 (×2), 255 (×2), 266 (×2)."]}, "run_times": {"this_calculation": ["r²SCAN+rVV10 single point, 55 runs: from 17 s (12 atoms, 432 k-points) to 12 min (24 atoms, 384 k-points) on 16 vCPUs, summing to 2.8 h.", "phonopy, phonon spectrum and thermal properties from given force constants (12 atoms): 2 s on 4 vCPUs (AMD EPYC).", "phonopy, phonon dispersion from given force constants (12 atoms): 2 s on 4 vCPUs (AMD EPYC).", "Together these used 45 vCPU-hours."]}}